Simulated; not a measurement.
{"formula": "Hg3SnH4", "space_group": "P-1", "property": "optical response and colour of a metal", "method": {"name": "r²SCAN", "program": "dft", "known_error": "In our tests on 21 metals, its reflectance near 633 nm missed the measured one by 4 percentage points in the median, but by 19 to 28 in copper, TiN and AuAl₂, and in an earlier test by 38 in VN."}, "notes": ["The spectrum is that of independent particles, without local fields or spin–orbit coupling. The free electrons' damping isn't calculated, but taken as 0.1 eV. The transitions between bands are smeared by 0.1 eV, and their lifetimes, which would smooth peaks and dips, are left out.", "A reflectance is a flat surface's at normal incidence, and the colour is that of its mirror reflection in daylight. They and ε are means over polarisations. The film is free-standing and has that mean ε, and the sunlight is AM1.5G. The sphere is far smaller than the wavelength, and a value for a range is a mean over photon energy. The dip is the lowest clear local minimum from 390 to 750 nm, and its place is only rough.", "The lowest plasmon is taken as the first energy at which ε₁ rises through zero with an ε₂ under 2, or under 5 if that zero is sharp. The strongest peak of energy loss can lie far higher. Over 8 eV ε₁ often grazes zero, so the plasmon can be many eV wide, and another zero could have counted. Its energy hasn't been tested against measurement."], "values": {"unscreened_plasma_energy_of_free_electrons_eV": 5.63, "least_unscreened_plasma_energy_over_polarisations_eV": 4.85, "polarisation_of_plasmon_and_onset": "in the direction in which the crystal conducts best", "lowest_plasmon_eV": 8.08, "interband_onset_eV": null, "reflectance_percent": {"450 nm": 57, "550 nm": 55, "633 nm": 72, "650 nm": 73}, "permittivity_at_633_nm": {"ε1": -9.8, "ε2": 5.7}, "dip_in_reflectance": {"wavelength_nm": 520, "reflectance_percent": 52}, "interband_ε2": {"0.5 eV": 52, "0.75 eV": 40, "1 eV": 28, "1.25 eV": 16, "1.5 eV": 11, "2 eV": 5.1, "3 eV": 6.0, "5 eV": 2.2}, "plasmonic_quality_−ε1/ε2_at_633_nm": 1.7, "colour_CIELAB": {"L*": 81, "a*": 11, "b*": 2, "C*": 11}, "sunlight_absorbed_by_an_opaque_piece_percent": 29, "daylight_through_a_10_nm_film_percent": 52, "width_of_hyperbolic_range_eV": 0.0, "absorption_of_a_small_sphere_in_water_um2_per_um3": {"400 to 700 nm": 36, "700 to 1350 nm": 5.3}, "mean_interband_ε2_from_800_to_2500_nm": 28}, "structure": {"cell": {"a": 3.124, "b": 5.672, "c": 8.876, "alpha": 100.9, "beta": 96.14, "gamma": 89.91}, "sites": [["Hg", "1a", 0, 0, 0], ["Hg", "2i", 0.4408, 0.499, 0.6629], ["Sn", "1e", 0.5, 0.5, 0], ["H", "2i", 0.1176, 0.954, 0.329], ["H", "2i", 0.1593, 0.0609, 0.393]], "relaxed_in": "r²SCAN", "starting_structure": "a calculated one from the Alexandria database"}, "ground_state": {"method": "r²SCAN", "program": "dft", "energy_above_hull_meV_per_atom": 102, "magnetic_order": "none"}, "notes_on_the_results": {"notes": ["The free electrons' plasma energy is 5.63 eV (6.5 at 21° from c, 5.4 at 5° from a and 4.9 at 32° from b). The plasmon is given for light polarised in the direction in which the crystal conducts best. That polarisation's ε₁ first rises through zero at 5.34 eV, but with an ε₂ of 2.1 that is too damped to count as a plasmon. With such a loss a zero counts only if its width is under a fifth of its energy, and this one's width is more than that energy. The lowest zero that is sharp, or has little loss, is the plasmon at 8.08 eV.", "Up to 8 eV, the mean ε₂ of the transitions between bands has local peaks of 52 at 0.5 eV, 7.2 at 2.6 eV and 4.0 at 6.7 eV. For light polarised in the direction in which the crystal conducts best, the ε₂ of the transitions between bands is already over 1 at 0.3 eV, the lowest energy that is looked at, so no onset is given. A clear window, in which it stays under 1 just above the plasmon, is looked for only where the plasmon lies under 5 eV.", "At 633 nm, by axis, ε is −16 + 5.5i at 20° from c, −8.6 + 7.1i at 24° from a and −4.9 + 4.5i at 31° from b. Depending on the polarisation, the reflectance runs from 61 to 86%, a contrast of 24 points by the unrounded values.", "Between 0.5 and 5 eV, a small sphere of it in water absorbs with its most prominent peak at 4.82 eV, where its cross-section for each volume is 127 μm² per μm³ and ε is −3.1 + 1.7i for the polarisation that absorbs most. The sphere's plasmon needs ε₁ near −3.5 and a small ε₂.", "From 3.38 eV to 6.77 eV, ε₁ is negative for one polarisation and positive for another, and that is the widest of several such stretches. But to count as hyperbolic it has to be larger in size than ε₂ in both, and no such range is 0.05 eV wide. Within that stretch it comes nearest at 4.76 eV, where ε is −3.2 + 1.8i along a and 2.7 + 2.7i at 29° from b."]}, "run_times": {"this_property": ["r²SCAN single point with independent-particle optics (8 atoms, 392 k-points, 196-point k-mesh for the optics, 85 bands, k·p interpolation between the k-points): 38 s on 16 vCPUs (Intel Xeon)."]}}